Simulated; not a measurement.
{"formula": "Cs2NaTl3Br6", "space_group": "C2/m", "property": "band gap", "method": {"name": "HSE06, without phonons or spin–orbit coupling, but for the values that name the coupling", "program": "dft", "known_error": "In our tests on ten halides of Tl or Pb, HSE06 without spin–orbit coupling missed the measured gap by 0.3 eV on average, either way."}, "notes": ["HSE06's band edges were sought on its k-mesh, at points where the ground state's bands lie at or near their edges, and where its own levels pointed to a narrower gap. So a place that symmetry doesn't fix is usually taken from those bands, and is only rough.", "The change that spin–orbit coupling makes to the gap is from HSE06 made self-consistent with it.", "In our tests on five halides of Tl or Pb, HSE06's gap with the coupling was 0.4 to 1.0 eV narrower than the measured one.", "Coordinates of k are in the reciprocal axes of the conventional cell."], "structure": {"cell": {"a": 8.377, "b": 14.261, "c": 8.027, "beta": 109.83}, "sites": [["Cs", "4g", 0, 0.3365, 0], ["Na", "2a", 0, 0, 0], ["Tl", "2d", 0, 0.5, 0.5], ["Tl", "4h", 0, 0.1719, 0.5], ["Br", "4i", 0.208, 0, 0.7327], ["Br", "8j", 0.2247, 0.1453, 0.2439]], "relaxed_in": "r²SCAN+rVV10", "starting_structure": "a calculated one from the Alexandria database"}, "values": {"band_gap_eV": 3.9, "gap_type": "indirect", "valence_top_at": "near k = (0.6, 0.02, −0.01)", "conduction_bottom_at": "zone-boundary point k = (0, 0, 0.5)", "least_direct_gap_eV": 4.02, "least_direct_gap_at": "zone-boundary point k = (0, 0, 0.5)", "band_gap_with_spin_orbit_eV": 3.7, "least_direct_gap_with_spin_orbit_eV": 3.81}, "ground_state": {"method": "r²SCAN+rVV10", "program": "dft", "energy_above_hull_meV_per_atom": 58, "band_gap_eV": 3.37, "band_gap_with_spin_orbit_eV": 3.15, "magnetic_order": "none"}, "run_times": {"this_property": ["HSE06 single point with band energies, 2 runs (12 atoms): 19 s (18 k-points, bands at 8 k-points) and 22 s (8 k-points, bands at 3 k-points) on 16 vCPUs (Intel Xeon).", "HSE06+SOC single point with band energies (12 atoms, 8 k-points, bands at 3 k-points): 2.6 min on 16 vCPUs (Intel Xeon).", "Together these used 53 vCPU-minutes."]}}